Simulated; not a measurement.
{"material": "amorphous SiO₂/largely crystalline HfO₂ with an oxide layer of 50% Ge and 50% La, at 3.6×10¹⁴ cations/cm²", "family": "thinner and thicker dipole layers between amorphous silica and largely crystalline hafnia", "design": {"dopant": "La", "codopant": "Ge", "share": 50, "cations": 4}, "added_cations_1e14_per_cm2": {"Ge": 1.81, "La": 1.81}, "method": "Learned potentials made this structure. NEP89 quenched the two films, and PET-MAD relaxed them, and then, with every mass set to 25 u, melted the middle of the stack at 5000 K, held it at 3200 K for 4.5 ps, cooled it to 1400 K in 9 ps and then to 100 K, and relaxed it. r²SCAN at 500 eV (PAW, Γ point, dipole correction) then relaxed it for up to 12 steps, towards 0.12 eV/Å. Atoms tagged 0 stayed where the potentials put them, and those tagged 2 moved as one body. The undoped stacks' and crystalline oxides' values were calculated beforehand in the DFT code, with the same PAW files. A threshold shift is the vacuum step of a blank, which is the same stack with a layer of HfO₂, less this stack's. The blank's layer has as many cations as this one. What HSE06 adds to the blank is taken from a blank with eight. No cell was tested for whether bonds still join the silica to the hafnia.", "check_against_measurements": "At this dose the method failed its check. With La, Al and Y, mean shifts from the blank were 0.165 V off, where predicting no shift gives 0.166, though the three came out in the measured order. From the stack with no layer, which wasn't the check's zero, they were 0.05 V off. The measured values were interpolated or scaled from other doses, and the other elements and quantities are unchecked at this one. No measured shift was compared for Ge. Measured with La alone, in other stacks: −55 mV for each 10¹⁴/cm² (Suarez-Segovia et al., IEEE Electron Device Letters), and −0.35 V from a cap of unknown dose (Sato et al., VLSI Symposium 2008).", "limits": "There is no silicon channel, gate metal or fixed charge, and the layer was put at the interface by hand. The potentials have no explicit long-range electrostatics. PET-MAD's energies favour large dipoles more than r²SCAN's do, so it probably exaggerates differences between layers. The slab's free faces can set its gap. The melt's height is fixed by an assumed volume for each oxide, which the added thickness mostly repeats.", "note": "This is one small glass. Its step scatters from glass to glass by 0.6 to 1.2 V, depending on the layer, so only the mean of many is a prediction. A state's shares are as the DFT code divides it among the atoms, and another division would give other shares.", "zero_of_the_shifts": "The blank only adds HfO₂ to HfO₂, which should shift nothing, yet its vacuum step lies 0.21 ± 0.05 V from that of the stack with no layer, for an unknown cause. So the zero of these shifts is unsure by about that much, and those from the blank were mostly more negative than the measured ones.", "threshold_shift_of_all_cells_V": {"mean": -0.225, "standard_error": 0.069, "cells": 127, "mean_from_the_stack_with_no_layer": -0.007}, "r2SCAN": {"vacuum_step_hafnia_less_silica_eV": -0.689, "slab_gap_eV": 3.808, "highest_filled_state_shares": {"O": 0.95, "Si": 0.0, "Hf": 0.05, "La": 0.01, "Ge": 0.0}, "lowest_empty_state_shares": {"O": 0.55, "Si": 0.01, "Hf": 0.24, "La": 0.01, "Ge": 0.19}, "threshold_shift_V": -1.303, "largest_force_left_eV_per_angstrom": 0.09, "dopants": {"Ge": {"effective_coordination_number": 3.83, "oxygen_bond_angstrom": 1.747, "share_of_its_oxygens_on_Si": 0.29, "share_of_its_oxygens_on_Hf": 0.71}, "La": {"effective_coordination_number": 4.41, "oxygen_bond_angstrom": 2.359, "share_of_its_oxygens_on_Si": 0.38, "share_of_its_oxygens_on_Hf": 0.62}}, "Si_O_Si_bridges": 44, "oxygens_on_one_Si": 8, "O_O_bonds": 0}, "structure_from_the_learned_potentials": {"cell_angstrom": [10.5, 10.5, 28.0], "elements": "O O O Si O Si O Si O O O Si Si O Si O Si O O Si O O O Si Si O O O Si Si O Si O Si O Si O Si O Si O O Si O Si O O O O Si O O O O O O O O O O Si O Si O Si O O O O O Si O Hf Hf O Hf O O O O O O Hf O Hf Hf O Hf O Hf O O O O O Hf Hf Hf O O Hf O Hf O O O O Hf Hf O O O Hf O O O Hf O O Hf O O O Hf O O O O O O Hf O Hf O O O Hf O O Hf O O Hf O O La O Ge Ge La O O O O O", "tags": "11101001101000111110100100000011100101010110010010110101001111001000111022211212212212111122111211121212112121212212112221222121211121221212122111111111111", "positions_angstrom": [[4.024, 4.545, 12.169], [5.21, 2.852, 10.622], [4.735, 0.389, 10.044], [3.048, 6.274, 8.59], [8.299, 6.862, 11.616], [3.704, 4.766, 6.124], [3.866, 1.414, 7.635], [5.011, 1.386, 11.341], [8.047, 9.458, 10.885], [5.513, 8.206, 5.51], [9.344, 4.694, 12.475], [8.765, 9.824, 6.442], [5.03, 0.634, 8.452], [2.208, 0.648, 5.686], [2.491, 7.953, 10.877], [6.289, 8.388, 12.552], [5.53, 6.842, 9.113], [8.543, 1.501, 9.925], [7.733, 1.909, 14.348], [8.962, 6.721, 6.634], [4.848, 6.523, 13.582], [8.94, 5.704, 7.913], [10.147, 10.12, 5.598], [4.756, 8.023, 12.939], [7.987, 1.631, 8.429], [7.657, 6.452, 5.663], [0.04, 3.918, 9.071], [5.44, 9.821, 7.56], [5.764, 9.775, 5.953], [8.961, 4.293, 8.71], [3.985, 7.99, 11.494], [7.301, 8.108, 11.337], [1.46, 1.486, 9.245], [3.611, 1.467, 6.034], [2.461, 5.691, 5.522], [5.264, 5.007, 13.229], [8.666, 0.412, 7.632], [7.68, 0.789, 13.175], [1.766, 6.825, 7.768], [1.205, 10.341, 9.251], [6.324, 6.992, 7.707], [8.131, 4.592, 10.095], [4.248, 4.148, 10.579], [6.371, 1.542, 8.502], [6.106, 6.777, 6.102], [9.03, 0.893, 12.278], [8.414, 3.063, 7.78], [5.112, 5.533, 5.698], [2.239, 9.3, 9.968], [1.471, 6.856, 6.159], [6.428, 7.67, 10.082], [10.39, 10.165, 10.176], [4.819, 0.511, 5.358], [9.967, 8.719, 15.636], [8.879, 8.308, 7.039], [5.043, 5.383, 9.803], [3.632, 4.993, 7.745], [3.628, 3.132, 5.712], [2.352, 6.431, 10.129], [0.955, 2.885, 11.441], [9.033, 0.232, 10.802], [6.637, 4.911, 12.34], [1.202, 9.896, 6.105], [1.726, 8.403, 5.625], [8.096, 5.21, 11.643], [1.096, 9.805, 7.709], [4.09, 7.516, 8.788], [7.354, 10.024, 5.626], [9.45, 0.734, 18.532], [2.765, 3.771, 9.905], [1.259, 3.012, 9.844], [10.402, 6.494, 5.892], [4.102, 9.429, 22.208], [9.358, 9.424, 22.22], [5.248, 0.676, 22.642], [5.505, 0.7, 17.43], [1.647, 7.626, 18.928], [0.322, 2.424, 20.824], [0.854, 6.249, 14.674], [5.574, 5.928, 20.823], [5.244, 4.178, 22.637], [4.222, 7.514, 18.758], [4.098, 5.925, 22.208], [8.104, 2.424, 20.637], [1.946, 2.099, 13.009], [1.44, 0.676, 21.106], [1.715, 4.109, 19.105], [0.538, 7.488, 17.08], [3.965, 0.588, 18.671], [8.565, 5.866, 18.433], [0.325, 9.425, 20.825], [8.1, 5.927, 20.636], [1.49, 3.656, 14.177], [7.87, 0.044, 16.504], [4.294, 4.094, 18.517], [1.434, 7.674, 21.102], [5.381, 4.09, 16.652], [2.945, 2.451, 18.417], [6.999, 7.729, 18.919], [2.808, 0.68, 22.581], [3.139, 9.164, 18.415], [0.002, 7.67, 22.635], [3.1, 5.756, 18.516], [5.244, 7.676, 22.639], [5.344, 4.19, 14.621], [4.928, 9.305, 17.07], [8.062, 0.676, 22.599], [5.777, 7.381, 17.334], [4.099, 2.425, 22.21], [2.025, 8.897, 16.743], [2.847, 5.922, 20.619], [6.731, 0.361, 18.953], [1.436, 4.174, 21.103], [2.853, 9.436, 20.62], [6.334, 0.988, 12.25], [5.58, 9.429, 20.828], [10.416, 2.484, 18.438], [4.295, 2.268, 16.778], [2.805, 4.177, 22.576], [9.356, 2.421, 22.22], [0.319, 5.923, 20.82], [9.33, 4.12, 18.886], [8.059, 7.676, 22.593], [6.69, 4.176, 21.119], [0.001, 4.173, 22.638], [6.773, 2.435, 16.9], [2.852, 2.423, 20.619], [1.809, 5.796, 17.002], [2.805, 7.678, 22.571], [1.463, 1.098, 18.979], [8.385, 9.649, 18.63], [9.766, 5.784, 16.801], [9.354, 5.922, 22.219], [1.207, 0.542, 13.734], [8.058, 4.175, 22.593], [8.108, 9.433, 20.637], [0.693, 4.54, 15.871], [0.006, 0.673, 22.64], [9.493, 7.899, 18.334], [6.694, 0.677, 21.123], [7.858, 9.833, 13.888], [5.578, 2.426, 20.829], [6.689, 7.677, 21.12], [9.6, 2.715, 16.412], [3.705, 1.492, 12.285], [0.922, 5.48, 12.533], [4.473, 5.932, 16.767], [8.166, 1.853, 16.038], [8.296, 9.108, 15.391], [1.729, 8.941, 14.256], [1.464, 2.947, 17.024], [1.446, 7.82, 12.105], [7.219, 7.926, 16.012], [3.98, 8.96, 13.951], [6.86, 5.361, 17.528]]}, "structure_after_r2SCAN": {"cell_angstrom": [10.5, 10.5, 28.0], "elements": "O O O Si O Si O Si O O O Si Si O Si O Si O O Si O O O Si Si O O O Si Si O Si O Si O Si O Si O Si O O Si O Si O O O O Si O O O O O O O O O O Si O Si O Si O O O O O Si O Hf Hf O Hf O O O O O O Hf O Hf Hf O Hf O Hf O O O O O Hf Hf Hf O O Hf O Hf O O O O Hf Hf O O O Hf O O O Hf O O Hf O O O Hf O O O O O O Hf O Hf O O O Hf O O Hf O O Hf O O La O Ge Ge La O O O O O", "tags": "11101001101000111110100100000011100101010110010010110101001111001000111022211212212212111122111211121212112121212212112221222121211121221212122111111111111", "positions_angstrom": [[3.976, 4.552, 12.107], [5.192, 2.874, 10.542], [4.704, 0.392, 10.027], [3.048, 6.274, 8.59], [8.326, 6.858, 11.575], [3.704, 4.766, 6.124], [3.866, 1.414, 7.635], [4.992, 1.426, 11.286], [8.084, 9.455, 10.872], [5.513, 8.206, 5.51], [9.278, 4.668, 12.487], [8.765, 9.824, 6.442], [5.03, 0.634, 8.452], [2.208, 0.648, 5.686], [2.51, 7.987, 10.823], [6.297, 8.347, 12.522], [5.532, 6.855, 9.111], [8.557, 1.497, 9.915], [7.642, 2.005, 14.226], [8.962, 6.721, 6.634], [4.766, 6.552, 13.529], [8.94, 5.704, 7.913], [10.147, 10.12, 5.598], [4.742, 8.05, 12.882], [7.987, 1.631, 8.429], [7.657, 6.452, 5.663], [0.04, 3.918, 9.071], [5.44, 9.821, 7.56], [5.764, 9.775, 5.953], [8.961, 4.293, 8.71], [4.002, 8.002, 11.427], [7.323, 8.109, 11.314], [1.465, 1.506, 9.204], [3.611, 1.467, 6.034], [2.461, 5.691, 5.522], [5.202, 5.049, 13.157], [8.666, 0.412, 7.632], [7.651, 0.869, 13.08], [1.766, 6.825, 7.768], [1.223, 10.365, 9.237], [6.324, 6.992, 7.707], [8.121, 4.59, 10.083], [4.228, 4.161, 10.526], [6.371, 1.542, 8.502], [6.106, 6.777, 6.102], [9.055, 0.919, 12.259], [8.414, 3.063, 7.78], [5.112, 5.533, 5.698], [2.283, 9.338, 9.922], [1.471, 6.856, 6.159], [6.449, 7.692, 10.052], [10.427, 10.185, 10.183], [4.819, 0.511, 5.358], [9.837, 8.837, 15.49], [8.879, 8.308, 7.039], [5.037, 5.399, 9.779], [3.632, 4.993, 7.745], [3.628, 3.132, 5.712], [2.345, 6.449, 10.118], [0.968, 2.91, 11.409], [9.058, 0.238, 10.797], [6.58, 4.975, 12.278], [1.202, 9.896, 6.105], [1.726, 8.403, 5.625], [8.063, 5.21, 11.629], [1.096, 9.805, 7.709], [4.09, 7.516, 8.788], [7.354, 10.024, 5.626], [9.263, 0.845, 18.397], [2.754, 3.792, 9.845], [1.263, 3.022, 9.819], [10.402, 6.494, 5.892], [3.915, 9.533, 22.022], [9.172, 9.528, 22.034], [5.062, 0.78, 22.456], [5.332, 0.781, 17.263], [1.482, 7.729, 18.75], [0.135, 2.528, 20.637], [0.72, 6.405, 14.557], [5.387, 6.032, 20.636], [5.058, 4.282, 22.451], [4.059, 7.6, 18.589], [3.911, 6.029, 22.021], [7.918, 2.528, 20.451], [1.985, 2.237, 12.999], [1.253, 0.78, 20.919], [1.529, 4.199, 18.922], [0.364, 7.58, 16.913], [3.794, 0.675, 18.496], [8.392, 5.984, 18.267], [0.138, 9.53, 20.638], [7.913, 6.031, 20.45], [1.446, 3.83, 14.077], [7.716, 0.12, 16.367], [4.122, 4.179, 18.378], [1.247, 7.778, 20.915], [5.224, 4.167, 16.548], [2.769, 2.535, 18.232], [6.827, 7.834, 18.733], [2.621, 0.784, 22.394], [2.982, 9.255, 18.251], [-0.185, 7.774, 22.449], [2.935, 5.846, 18.35], [5.057, 7.78, 22.452], [5.259, 4.207, 14.522], [4.769, 9.387, 16.904], [7.876, 0.78, 22.412], [5.6, 7.466, 17.163], [3.912, 2.529, 22.023], [1.885, 8.975, 16.574], [2.66, 6.026, 20.432], [6.548, 0.456, 18.78], [1.249, 4.278, 20.916], [2.666, 9.541, 20.434], [6.346, 1.037, 12.116], [5.393, 9.533, 20.642], [10.235, 2.592, 18.294], [4.119, 2.356, 16.609], [2.618, 4.281, 22.39], [9.169, 2.525, 22.033], [0.132, 6.027, 20.633], [9.159, 4.245, 18.713], [7.872, 7.78, 22.407], [6.503, 4.28, 20.933], [-0.186, 4.277, 22.451], [6.61, 2.51, 16.767], [2.665, 2.528, 20.433], [1.64, 5.892, 16.854], [2.618, 7.782, 22.384], [1.289, 1.193, 18.794], [8.213, 9.752, 18.464], [9.591, 5.9, 16.624], [9.167, 6.026, 22.032], [1.227, 0.698, 13.71], [7.871, 4.279, 22.407], [7.921, 9.538, 20.451], [0.535, 4.64, 15.74], [-0.181, 0.777, 22.454], [9.327, 8.006, 18.164], [6.507, 0.781, 20.936], [7.734, 9.91, 13.778], [5.392, 2.53, 20.643], [6.502, 7.781, 20.934], [9.432, 2.808, 16.287], [3.714, 1.553, 12.254], [0.829, 5.586, 12.456], [4.301, 6.004, 16.601], [8.011, 1.928, 15.925], [8.156, 9.179, 15.272], [1.686, 9.051, 14.158], [1.295, 3.047, 16.852], [1.44, 7.902, 12.03], [7.076, 7.985, 15.855], [3.959, 9.028, 13.848], [6.682, 5.447, 17.4]]}, "run_times": ["melt and quench of 2 cells with the learned potential PET-MAD, 64 runs (155 atoms): 2,180 to 5,433 s each on 4 vCPUs (AMD EPYC, Intel Xeon).", "r²SCAN relaxation, 128 runs (155 atoms): 104 to 811 s each on 16 vCPUs (AMD EPYC, Intel Xeon).", "HSE06 single point, 4 runs (155 atoms): 494 to 588 s each on 16 vCPUs (AMD EPYC)."]}